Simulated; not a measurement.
{"formula": "Sr2Au3Zn5", "space_group": "P-4m2", "property": "Mössbauer parameters", "of": {"nucleus": "197Au"}, "method": {"name": "r²SCAN", "program": "dft", "known_error": "Those of linear gold(I) were 11 to 38% too small, and those of square-planar gold(III) up to 1.9 mm/s off, most of all where the measured one is near zero."}, "notes": ["Spin–orbit coupling is left out, which can move the gradients at and beside Au. In our tests it moved some heavy elements' by next to nothing, and Bi's in Bi₂Se₃ by over half.", "The line was fitted to shifts from −1.47 to +2.45 mm/s, so one outside that range may be further off."], "caution": "Some of these results are doubtful; see the notes after them.", "values": {"sites": {"Au1": {"isomer_shift_mm_per_s": null, "quadrupole_splitting_mm_per_s": 0.18, "Vzz_1e21_V_per_m2": 1.71, "asymmetry": 0, "Vzz_axis": "along c"}, "Au2": {"isomer_shift_mm_per_s": null, "quadrupole_splitting_mm_per_s": -2.05, "Vzz_1e21_V_per_m2": -18.6, "asymmetry": 0.48, "Vzz_axis": "along c (towards a neighbouring Zn)"}}}, "structure": {"cell": {"a": 4.256, "c": 11.574}, "sites": [["Sr", "2g", 0, 0.5, 0.251], ["Au", "1a", 0, 0, 0], ["Au", "2g", 0, 0.5, 0.847], ["Zn", "1b", 0.5, 0.5, 0], ["Zn", "1c", 0.5, 0.5, 0.5], ["Zn", "1d", 0, 0, 0.5], ["Zn", "2g", 0, 0.5, 0.6237]], "relaxed_in": "r²SCAN", "starting_structure": "a calculated one from the Alexandria database"}, "ground_state": {"method": "r²SCAN", "program": "dft", "energy_above_hull_meV_per_atom": 87, "magnetic_order": "none"}, "notes_on_the_results": {"notes": ["The parameters are for atoms at rest. Velocities are for the γ ray of 77.3 keV. The splitting has the sign of eQVzz, for the ground level's tabulated quadrupole moment Q of +547 mb (Stone, IAEA, INDC(NDS)-0833, 2021). A site's number counts its element's sites in the structure's order.", "At Au1 the isomer shift comes out as +3.06 mm/s.", "At Au1, a coarser mesh of k-points changes the quadrupole splitting by 0.04 mm/s.", "At Au2 the isomer shift comes out as +5.40 mm/s.", "By Löwdin's projections in the DFT code, Au1's d orbitals hold 9.79 electrons, and dxy + dx²−y² − (dxz + dyz)/2 − dz² is +0.01, with z along the axis of Vzz; Au2's d orbitals hold 9.73 electrons, and dxy + dx²−y² − (dxz + dyz)/2 − dz² is 0.00, with z along the axis of Vzz. These counts move charge from anions to cations, so they compare only between sites with like neighbours, and to about 0.03 electron. A positive imbalance makes Vzz more positive, but uneven p orbitals, which aren't counted, often outweigh it.", "The isomer shift is against a source in Pt, from the density at the nucleus by a straight line that is fitted to the measured shifts of 12 sites. It misses those by nearly a fifth of their range, so the shift isn't given as a value.", "The remaining notes are on the crystal's structure and ground state.", "Another structure of this formula, one from Alexandria in space group Ibam, lies 68 meV per atom below the crystal."]}, "run_times": {"this_property": ["r²SCAN single point with electric field gradients (10 atoms, 1,960 k-points): 71 s on 4 vCPUs (Intel Xeon).", "r²SCAN single point with electric field gradients on a coarser k-mesh as a check (10 atoms, 968 k-points): 56 s on 4 vCPUs (Intel Xeon).", "r²SCAN single point (10 atoms, 384 k-points): 66 s on 4 vCPUs (Intel Xeon).", "Together these used 13 vCPU-minutes."]}}